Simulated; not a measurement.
{"material": "amorphous Hf₅₃Zr₃₂Ti₁₅ oxide", "family": "amorphous high-κ oxides", "design": {"base": "Hf", "second": "Ti", "second_percent": 15, "third": "Zr", "third_percent": 32, "fourth": null, "fourth_percent": 0, "nitrogen": 0}, "nominal_atomic_percent": {"Hf": 17.67, "O": 66.67, "Ti": 5.0, "Zr": 10.67}, "method": "One cell of this glass, which learned potentials quenched from the melt and DFT then relaxed. One cell's values scatter about the glass's. Springs kept the hot anions from pairing. So fast a quench leaves more disorder than a real glass has, and the composition may really crystallise or unmix. VASP then calculated the cells in r²SCAN+rVV10 at one k-point, without spin. A cell counts as relaxed if no force is over 0.15 eV/Å. A learned potential proposes how the ions follow a strain or a field, and directions in which it slides are pinned. That can leave one cell's modulus a fifth too high. The moduli are Voigt's averages, an upper bound. Neighbours are counted within 1.32 times the cation's usual distance to its three nearest anions, and their means are over the cations. The mean bond length averages each kind of bond's median. The formation energy is from the elements' crystals and molecules, whose runs had their own cutoff and k-meshes, with no correction. The electrons' responses are plain r²SCAN's. The spectrum is of independent electrons on a finer mesh, with the empty bands raised by HSE06's shift. Tauc's line is fitted where α is 30,000 to 200,000 per cm, and no gap is given where it ends well below the cells' lowest transitions. The index is at 633 nm, from ε∞ in a finite field, with that spectrum's dispersion.", "check_against_measurements": {"summary": "Against measurements on dense films and bulk glasses of oxides and oxynitrides, this method's mean error, and its root-mean-square error in a change, were: density 1% low and 5% (45 cases); Young's modulus 18% low and 21% (29 cases); index 1% high and 3% (34 cases); dielectric constant κ 3% low and 37% (76 cases); Tauc gap 13% low and 23% (31 cases, and 1 with no value). Over amorphous materials of all sorts, they were 1% high and 2% for 50 bond lengths, and 1% high and 13% for 53 coordination numbers. No formation energy or thermal conductivity was compared.", "properties": {"density": {"bar": "met", "least_change_taken_as_resolved": "12%"}, "Young's modulus": {"bar": "missed, with an error in a change of 21% (23% among films), against a bar of 11% and 64% for predicting no change", "least_change_taken_as_resolved": "26%"}, "refractive index": {"bar": "missed, with an error in a change of 4.1% among films, against a bar of 3.5% and 19% for predicting no change", "least_change_taken_as_resolved": "7%"}, "dielectric constant κ": {"bar": "missed, with an error in a change of 37% (45% among films), against a bar of 15% and 90% for predicting no change", "least_change_taken_as_resolved": "57%"}, "Tauc gap": {"bar": "missed, with an error in a change of 23%, against a bar of 9% and 39% for predicting no change", "least_change_taken_as_resolved": "26%"}, "mean bond length": {"bar": "missed, with an error in a change of 2.7% among films, against a bar of 2% and 22% for predicting no change", "least_change_taken_as_resolved": "4%"}, "mean coordination number": {"bar": "missed, with an error in a change of 13% (15% among films), against a bar of 10% and 69% for predicting no change", "least_change_taken_as_resolved": "17%"}}}, "known_limit": "In the comparison with measurements, five of nine films with much La or Zr had a calculated κ of 1.6 to 1.8 times the measured one, though two of LaLuO₃ had a third too little. So a rise in κ that comes from adding either may not be real.", "atoms_in_the_cell": {"Hf": 17, "O": 66, "Ti": 5, "Zr": 11}, "density_g_per_cm3": 7.218, "youngs_modulus_gpa": 149.187, "mean_coordination": 6.303, "mean_bond_length_angstrom": 2.078, "formation_energy_ev_per_atom": -3.651, "bulk_modulus_gpa": 126.806, "shear_modulus_gpa": 57.207, "failures": [], "structure_from_the_learned_potential": {"cubic_cell_side_angstrom": 10.736, "positions_angstrom": {"Hf": [[8.23, 2.521, 10.331], [7.254, 2.559, 2.785], [2.769, 3.269, 6.686], [3.691, 1.04, 1.837], [0.262, 4.49, 9.051], [9.613, 10.568, 3.994], [1.99, 9.5, 4.447], [6.98, 10.253, 1.983], [3.856, 6.856, 3.487], [4.306, 6.66, 9.247], [7.347, 7.916, 8.914], [0.27, 3.675, 4.375], [7.168, 0.545, 7.787], [9.529, 10.145, 10.588], [1.942, 9.119, 9.17], [4.969, 0.389, 4.941], [2.603, 4.137, 1.047]], "O": [[3.303, 6.712, 7.502], [8.062, 6.624, 4.684], [1.503, 3.407, 10.301], [6.037, 9.67, 6.257], [2.611, 7.669, 5.208], [0.747, 0.029, 8.472], [1.657, 1.141, 1.325], [9.326, 4.269, 10.186], [5.75, 3.938, 2.219], [3.228, 2.99, 2.633], [0.04, 2.567, 8.345], [10.268, 1.51, 10.7], [5.323, 1.499, 3.094], [0.674, 9.109, 0.009], [7.488, 5.028, 7.075], [4.14, 5.05, 4.359], [4.724, 3.938, 7.604], [1.927, 4.715, 7.871], [7.82, 0.781, 3.561], [10.331, 5.381, 3.426], [4.081, 4.941, 10.334], [8.134, 5.806, 1.746], [10.501, 1.699, 3.719], [1.105, 2.307, 5.915], [0.721, 3.588, 2.102], [2.786, 7.553, 10.292], [9.246, 8.921, 8.906], [6.193, 6.827, 10.213], [2.964, 10.68, 10.139], [8.939, 3.095, 1.756], [8.263, 7.543, 7.122], [9.719, 0.042, 1.886], [6.456, 9.648, 8.924], [8.353, 0.683, 9.464], [0.842, 5.654, 0.074], [2.606, 8.378, 2.702], [2.632, 5.879, 2.071], [5.222, 7.407, 5.003], [3.106, 0.193, 3.573], [5.793, 9.708, 3.634], [7.146, 2.594, 8.335], [10.338, 7.159, 1.643], [5.724, 7.281, 7.841], [6.588, 3.821, 10.501], [1.721, 4.727, 5.3], [10.486, 7.212, 5.556], [2.835, 2.075, 8.243], [9.499, 4.129, 5.541], [7.17, 1.398, 1.038], [5.092, 10.382, 0.918], [1.092, 8.195, 7.618], [6.32, 1.415, 6.169], [3.786, 2.401, 0.223], [4.12, 2.44, 5.33], [3.971, 8.985, 8.637], [8.19, 8.851, 3.117], [0.437, 10.347, 5.688], [0.178, 9.031, 3.539], [8.71, 9.436, 5.457], [5.336, 6.9, 2.225], [9.088, 0.746, 6.913], [10.331, 5.785, 7.631], [6.582, 3.49, 4.517], [7.87, 9.243, 0.467], [5.29, 1.074, 8.976], [3.473, 10.059, 5.894]], "Ti": [[10.726, 1.74, 1.796], [4.653, 3.487, 3.777], [4.816, 10.299, 9.784], [8.879, 5.753, 6.255], [0.085, 1.204, 7.068]], "Zr": [[1.512, 7.496, 1.186], [9.942, 8.806, 6.957], [1.455, 6.322, 6.591], [9.657, 7.327, 3.565], [5.013, 3.111, 9.485], [6.988, 8.429, 4.824], [4.328, 8.281, 6.58], [6.395, 3.472, 6.535], [1.627, 1.519, 9.78], [9.986, 5.041, 1.368], [6.332, 5.582, 1.136]]}}, "structure_relaxed_by_dft": {"cubic_cell_side_angstrom": 10.705, "positions_angstrom": {"Hf": [[8.154, 2.495, 10.247], [7.271, 2.503, 2.793], [2.803, 3.324, 6.599], [3.673, 1.058, 1.851], [0.245, 4.522, 9.04], [9.64, 10.563, 3.951], [2.016, 9.475, 4.438], [6.92, 10.184, 1.998], [3.823, 6.79, 3.506], [4.29, 6.702, 9.254], [7.347, 7.881, 8.898], [0.213, 3.7, 4.39], [7.181, 0.507, 7.727], [9.467, 10.103, 10.579], [1.958, 9.115, 9.165], [4.973, 0.393, 4.933], [2.534, 4.151, 1.082]], "O": [[3.295, 6.693, 7.512], [8.026, 6.557, 4.696], [1.462, 3.431, 10.274], [6.078, 9.65, 6.229], [2.608, 7.634, 5.207], [0.866, 0.079, 8.383], [1.638, 1.164, 1.329], [9.283, 4.221, 10.143], [5.776, 3.839, 2.209], [3.25, 3.002, 2.616], [0.014, 2.562, 8.292], [10.257, 1.492, 10.644], [5.335, 1.463, 3.084], [0.674, 9.134, 0.022], [7.498, 5.146, 7.206], [4.108, 4.983, 4.423], [4.778, 3.922, 7.477], [1.901, 4.704, 7.838], [7.783, 0.709, 3.603], [10.173, 5.341, 3.437], [4.033, 4.957, 10.342], [8.042, 5.745, 1.616], [10.418, 1.759, 3.726], [1.138, 2.308, 5.915], [0.711, 3.599, 2.114], [2.759, 7.558, 10.313], [9.256, 8.87, 8.916], [6.15, 6.829, 10.192], [2.99, 10.681, 10.086], [8.925, 3.065, 1.738], [8.219, 7.644, 7.058], [9.688, 0.067, 1.887], [6.44, 9.614, 8.885], [8.318, 0.642, 9.448], [0.791, 5.679, 0.065], [2.677, 8.368, 2.707], [2.52, 5.871, 2.135], [5.206, 7.35, 4.993], [3.088, 0.217, 3.566], [5.726, 9.636, 3.621], [7.403, 2.552, 8.176], [10.281, 7.137, 1.682], [5.714, 7.271, 7.824], [6.469, 3.712, 10.348], [1.682, 4.741, 5.282], [10.473, 7.19, 5.55], [2.912, 2.217, 8.27], [9.417, 4.096, 5.622], [7.18, 1.355, 1.056], [5.06, 10.358, 0.92], [1.099, 8.226, 7.593], [6.268, 1.436, 6.183], [3.659, 2.393, 0.21], [4.049, 2.364, 5.25], [3.982, 8.946, 8.649], [8.084, 8.725, 3.023], [0.479, 10.346, 5.614], [0.239, 9.022, 3.445], [8.823, 9.234, 5.242], [5.249, 6.742, 2.192], [9.12, 0.431, 6.921], [10.296, 5.858, 7.66], [6.598, 3.452, 4.528], [7.801, 9.207, 0.447], [5.378, 1.128, 8.999], [3.495, 10.02, 5.889]], "Ti": [[10.661, 1.779, 1.764], [4.672, 3.455, 3.793], [4.852, 10.293, 9.763], [8.862, 5.798, 6.283], [0.117, 1.214, 7.055]], "Zr": [[1.481, 7.54, 1.237], [9.921, 8.876, 6.937], [1.445, 6.343, 6.598], [9.608, 7.355, 3.606], [4.782, 3.106, 9.388], [6.965, 8.378, 4.8], [4.333, 8.237, 6.571], [6.563, 3.51, 6.554], [1.641, 1.545, 9.783], [9.907, 5.049, 1.363], [6.239, 5.462, 1.053]]}}, "run_times": ["melt and quench on the learned potential PET-MAD-S 1.6 (with VASP's single points, to correct its pressure), 6 runs (99 to 102 atoms): 5,346 to 10,815 s each on 4 vCPUs (AMD EPYC).", "r²SCAN+rVV10 relaxation in VASP, 6 runs (99 to 102 atoms): 474 to 2,551 s each on 16 vCPUs (AMD EPYC, Intel Xeon).", "r²SCAN response to a field in VASP, 4 runs (102 atoms): 1,940 to 5,103 s each on 16 vCPUs (AMD EPYC).", "r²SCAN+rVV10 force constants in VASP, 4 runs (102 atoms): 819 to 2,763 s each on 16 vCPUs (AMD EPYC, Intel Xeon).", "r²SCAN+rVV10 elastic constants in VASP, 6 runs (99 to 102 atoms): 1,142 to 4,197 s each on 16 vCPUs (AMD EPYC).", "HSE06 levels in VASP, 4 runs (102 atoms): 225 to 346 s each on 16 vCPUs (AMD EPYC).", "r²SCAN optical spectrum in VASP, 4 runs (102 atoms): 662 to 1,212 s each on 16 vCPUs (AMD EPYC, Intel Xeon)."]}